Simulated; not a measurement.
{"material": "amorphous Si₄₉Al₃₄Ca₁₇ oxide", "nominal_atomic_percent": {"Al": 12.78, "Ca": 6.39, "O": 62.41, "Si": 18.42}, "how_its_cells_were_made": "The learned potential PET-MAD-S 1.6 cooled 6 melts of about 97 atoms (starting temperature 3800 to 4400 K) at 84 to 96 K/ps, with its pressure corrected to DFT's, to 45% of their starting temperature, and then to 300 K in a few ps. VASP, in r²SCAN+rVV10 without spin, then relaxed each glass's atoms and volume at 0 K. Springs kept the hot anions from pairing. So fast a quench leaves more disorder than a real glass has, and the composition may really crystallise or unmix.", "cell": "Number 4 of 6. One cell's values scatter about the glass's.", "atoms_in_the_cell": {"Al": 12, "Ca": 6, "O": 60, "Si": 18}, "structure": {"method": "A learned potential's quench, last relaxed in r²SCAN+rVV10 by our DFT code.", "cubic_cell_side_angstrom": 10.707, "positions_angstrom": {"Al": [[7.09, 6.92, 5.99], [6.97, 1.28, 9.13], [5.43, 10.07, 0.52], [4.32, 6.77, 5.0], [3.24, 2.94, 1.08], [9.94, 7.91, 6.78], [4.06, 1.14, 5.06], [8.0, 4.69, 2.92], [7.94, 10.62, 2.75], [9.3, 2.0, 4.4], [9.67, 0.33, 8.31], [1.67, 6.78, 10.01]], "Ca": [[6.47, 7.47, 2.48], [6.04, 8.24, 8.81], [6.28, 2.4, 1.56], [6.84, 1.98, 6.15], [2.2, 9.08, 7.97], [2.53, 5.44, 2.74]], "O": [[8.28, 8.93, 3.16], [8.13, 0.93, 7.87], [2.56, 7.31, 0.71], [8.46, 6.39, 3.06], [4.15, 8.43, 2.6], [7.77, 4.34, 1.22], [10.11, 0.71, 9.94], [1.1, 2.92, 6.44], [3.7, 10.23, 0.68], [6.45, 10.68, 1.81], [2.48, 6.97, 4.52], [4.7, 6.13, 1.69], [8.58, 7.22, 9.8], [9.59, 9.19, 8.14], [7.87, 5.27, 5.56], [4.23, 5.16, 4.27], [2.19, 1.61, 1.14], [8.95, 2.86, 5.98], [7.17, 6.46, 7.78], [3.22, 2.05, 8.15], [2.06, 0.25, 9.55], [0.58, 5.46, 9.98], [1.76, 4.01, 4.17], [4.31, 9.28, 7.75], [2.82, 6.8, 8.69], [4.43, 2.75, 10.48], [0.61, 8.12, 9.58], [6.23, 10.55, 9.76], [6.04, 7.01, 4.57], [0.0, 7.67, 3.68], [0.65, 0.83, 7.56], [10.56, 5.08, 5.65], [2.01, 4.17, 0.87], [2.51, 0.77, 5.77], [4.21, 8.81, 5.12], [7.85, 1.12, 4.03], [4.05, 0.27, 3.55], [1.97, 9.38, 3.86], [0.92, 10.12, 1.02], [8.47, 4.61, 9.29], [8.78, 7.74, 5.45], [9.24, 3.75, 3.76], [4.48, 6.49, 6.73], [9.31, 0.58, 1.86], [6.5, 3.91, 3.42], [5.32, 0.3, 5.99], [4.25, 3.23, 2.46], [1.14, 2.89, 9.38], [2.24, 5.15, 6.71], [4.83, 2.7, 5.0], [0.8, 8.38, 6.11], [6.52, 8.64, 6.58], [10.66, 1.03, 4.87], [10.05, 3.46, 0.41], [4.14, 4.49, 8.48], [5.83, 2.38, 8.28], [5.31, 8.26, 0.34], [7.66, 2.33, 10.39], [9.3, 9.25, 0.22], [9.8, 6.48, 7.73]], "Si": [[1.76, 1.61, 8.69], [4.08, 7.51, 1.19], [3.43, 5.7, 7.64], [0.77, 3.98, 10.54], [9.73, 8.36, 9.66], [10.11, 10.62, 0.64], [1.33, 4.34, 5.65], [4.93, 3.82, 3.83], [5.14, 9.45, 6.39], [2.26, 0.17, 0.51], [8.52, 3.69, 10.64], [8.51, 6.07, 8.6], [1.06, 1.4, 5.94], [9.15, 4.36, 5.39], [1.32, 8.08, 4.57], [3.58, 9.48, 3.7], [4.42, 2.93, 8.85], [9.09, 7.69, 3.82]]}}, "density": {"method": "The volume that VASP's r²SCAN+rVV10 gave after the learned potential's quench.", "known_error": "It was 4% from the measured density (root mean square) in 45 oxide glasses and dense films.", "g_per_cm3": 2.75}, "thermal_conductivity": {"method": "Calculated by the harmonic theory of Allen and Feldman, in r²SCAN+rVV10 without spin, by our plane-wave PAW DFT code. That relaxed the cell's atoms again at its volume, to 0.003 eV/Å, and found its force constants by perturbation theory, at 500 eV and Γ. They were interpolated to 4×4×4 wavevectors, with the long-ranged forces of the Born charges. A mode's diffusivity sums its couplings to the others by the heat flux, and we gave that sum's delta function a Gaussian's standard deviation of 1.5 meV, which is four spacings of the lower half of the modes. The modes have Bose–Einstein statistics, and the structure is frozen at every temperature. Anharmonicity, the long free paths of sound waves, any electrons' heat and a film's interfaces are left out.", "known_error": "It usually reads low, and it failed its check on films. For about 55 bulk oxide glasses at room temperature, it gave a median 0.8 of the measured value, and 0.65 to 1.1 for eight in ten. About a quarter of those were measured as diffusivities, which we multiplied by our own heat capacities. For 19 oxide and nitride films the median was 0.8 too, but that range was 0.5 to 1.6, and it predicted the changes between one laboratory's films no better than assuming none. In–Zn and In–Ga–Zn oxides read 0.45 to 0.75, and no oxide of Hf or Zr could be checked. Other temperatures are nearly unchecked, and the cold values can be much lower still, as Si₃N₄'s was at 100 K.", "at_300_k_w_per_m_k": 0.99, "along_x_y_and_z_at_300_k_w_per_m_k": [1.11, 0.974, 0.884], "by_temperature_w_per_m_k": {"100 K": 0.463, "150 K": 0.67, "200 K": 0.813, "250 K": 0.915, "300 K": 0.99, "400 K": 1.09, "500 K": 1.15, "600 K": 1.19}}, "dielectric_response": {"method": "Perturbation theory in r²SCAN+rVV10 by our DFT code, on a shifted 2×2×2 mesh, with the ions' part from the harmonic modes at Γ. One soft mode can dominate that part in a cell.", "known_error": "These weren't themselves checked against measurements. In 356 oxide cells both constants were a median 2% above those of a method in VASP, whose static constant erred by about 25% against measured oxides. That one was 1.6 to 1.8 times too high for five of nine films with much La or Zr, and only 0.4 to 0.6 of the four highest measured constants, those of Nb₂O₅, SrTa₂O₆, LaLuO₃ and a bismuth borate.", "electronic_dielectric_constant": 2.55, "static_dielectric_constant": 6.51, "mean_born_charges_e": {"Al": 2.7, "Ca": 2.36, "O": -1.73, "Si": 3.17}}, "run_times": ["r²SCAN+rVV10 relaxation, perturbation theory with a field and Allen–Feldman sums in our DFT code (96 atoms): 375 s on 16 vCPUs (AMD EPYC)."]}